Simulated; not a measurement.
{"formula": "NaTl2AgF6", "space_group": "R3", "property": "spin–orbit splittings at the band edges", "method": {"name": "r²SCAN with spin–orbit coupling", "program": "dft", "known_error": "In our tests on 11 semiconductors with no atom heavier than tellurium, r²SCAN's split-off energies were typically 5% under the measured ones (in Carrier and Wei, arXiv:cond-mat/0403409), while its gaps are usually too narrow, and its spin splittings have had only one test against measurement (Sakano et al., arXiv:1205.3005)."}, "notes": ["The bands, and so the gap, were made self-consistent with spin–orbit coupling, with no atom moved.", "Coordinates of k are in the reciprocal axes of the conventional cell.", "The remaining notes are on the crystal's structure and ground state.", "r²SCAN puts Cu's and Ag's filled d levels too high, so such a compound's gap is typically 1 to 2 eV too narrow, and can close.", "With spin–orbit coupling a gap in r²SCAN is usually too narrow, so it needn't be nearer the real one than the gap without."], "values": {"r²SCAN_gap_without_the_coupling_eV": 2.27, "r²SCAN_gap_with_the_coupling_eV": 2.16, "valence_top_at": "near k = (0.11, 0.14, 1.43)", "conduction_bottom_at": "zone-boundary point k = (0, 0, 1.5)", "valence_spin_splitting_meV": 86, "conduction_spin_splitting_meV": 0, "conduction_spin_splitting_coefficient_α_eV_Å": 0.06}, "structure": {"cell": {"a": 6.165, "c": 15.451}, "sites": [["Na", "3a", 0, 0, 0], ["Tl", "3a", 0, 0, 0.2081], ["Tl", "3a", 0, 0, 0.7242], ["Ag", "3a", 0, 0, 0.5152], ["F", "9b", 0.0262, 0.6812, 0.9363], ["F", "9b", 0.0431, 0.2844, 0.1123]], "relaxed_in": "r²SCAN", "starting_structure": "a calculated one from the Alexandria database"}, "ground_state": {"method": "r²SCAN", "program": "dft", "energy_above_hull_meV_per_atom": 39, "magnetic_order": "none"}, "notes_on_the_results": {"notes": ["Without the coupling, neither edge is a threefold level that lies clear of the other bands, so no split-off energy is given.", "Spins at the valence edge: the next level's spin isn't opposed to the edge's. The edge and the nearest level with an opposed spin lie 86 meV apart, with their spins roughly along [3 −1 1]. The edge is a valley away from the k-points at which time reversal makes them meet, so it has no linear coefficient.", "Spins at the conduction edge: the band's two branches lie within 1 meV of each other. Near the zone-boundary point k = (0, 0, 1.5) they part by 2αk, with a linear coefficient α of 0.06 eV Å across [0 0 1] and next to nothing along it. The spins circle round the point at right angles to k, in Rashba's pattern. Their component along any one axis makes up at most 50% of their squared length, with each direction of k weighted by its splitting squared. Rashba's pattern makes up 99% of the spins' squared length, with the same weights.", "The remaining notes are on the crystal's structure and ground state.", "The crystal's relaxation began in space group P1 with 10 atoms in the primitive cell, and ended within 0.03 Å of the higher symmetry of space group R3."]}, "run_times": {"this_property": ["r²SCAN+SOC single point with band energies (10 atoms, 60 k-points, with a search for the band edges over many further k-points): 60 s on 16 vCPUs (Intel Xeon)."]}}